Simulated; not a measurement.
{"formula": "ZnGa2Se4", "space_group": "I-4", "property": "an insulator's quasiparticle gap, as photoemission measures it", "method": {"name": "G₀W₀, starting from the crystal as relaxed in r²SCAN", "program": "dft", "settings": {"start": "PBE"}, "as_run": ["G₀W₀ from PBE, by the DFT code, on the structure that r²SCAN relaxed in the DFT code, with the screening's full dependence on frequency and without spin–orbit coupling or phonons."], "by_quantity": ["band gap, least direct gap: G₀W₀ from PBE"], "in_general": "One step of many-body perturbation theory corrects a starting functional's band edges for screened exchange and correlation. Excitons, phonons and spin–orbit coupling, which usually lower absorption edges, are left out. Started from r²SCAN it averaged 0.1 eV above 24 simple solids' measured gaps, and started from HSE06 0.3, scattering by 0.2. From r²SCAN, shallow filled d levels left gaps too narrow, by 1.4 eV in CuCl and 0.5 in ZnO, probably partly because our basis is incomplete. The DFT code calculates the quasiparticle levels. Our own scripts extrapolate them in plane waves and k-points, interpolate the corrections onto the crystal's denser bands, and for heavy atoms may estimate spin–orbit coupling from its effect in r²SCAN.", "caveats": ["One step of GW depends on its start. From PBE it usually leaves gaps too narrow, most with shallow filled d levels, or where it more than doubles PBE's gap."]}, "notes": ["G₀W₀ from PBE, by the DFT code, on the structure that r²SCAN relaxed in the DFT code, with the screening's full dependence on frequency and without spin–orbit coupling or phonons."], "structure": {"cell": {"a": 5.569, "c": 10.929}, "sites": [["Zn", "2a", 0, 0, 0], ["Ga", "2b", 0, 0, 0.5], ["Ga", "2c", 0, 0.5, 0.25], ["Se", "8g", 0.2362, 0.257, 0.6322]], "relaxed_in": "r²SCAN", "starting_structure": "a calculated one from the Materials Project"}, "values": {"band_gap_by_G₀W₀_from_PBE_in_eV": 2.61, "least_direct_gap_by_G₀W₀_from_PBE_in_eV": 2.61, "excess_of_the_least_direct_gap_over_the_band_gap_by_G₀W₀_from_PBE_in_eV": 0}, "notes_on_the_results": {"notes": ["Band gap by G₀W₀: 2.61 eV, direct, at Γ.", "In PBE, G₀W₀'s two edge states lie 1.54 eV apart. With bare exact exchange in place of PBE's exchange and correlation they would lie 8.0 eV apart, so screening takes back 5.4 eV. The quasiparticles' weights Z are 0.76 at the top and 0.78 at the bottom.", "Convergence: 32 k-points, with the screening and the empty bands cut off at 100 eV, give an unconverged 2.57 eV. Extrapolating the mesh, from 16 and 32 points, changes that by +0.06 eV. Extrapolating the basis, by runs with harder PAW files and cutoffs of up to 260 eV on a coarser mesh, and by a remainder that is fitted to higher cutoffs in small cells, changes it by −0.02 eV. The numerical error is about ±0.07 eV, mostly from the k-mesh.", "Spin–orbit coupling narrows r²SCAN's gap by 0.13 eV."], "on_the_method": {"caveats": ["The numerical error is about ±0.07 eV, mostly from the k-mesh."], "uncertainty_of_the_calculation": {"band gap": "0.07 eV"}}}, "run_times": {"this_calculation": ["G₀W₀@PBE quasiparticle energies with their ground state, 5 runs (7 atoms): from 25 s (4 k-points, 436 bands, 100 eV screening cutoff) to 4.1 min (32 k-points, 436 bands, 100 eV screening cutoff) on 4 vCPUs, summing to 7.6 min.", "G₀W₀@PBE quasiparticle energies with their ground state (7 atoms, 4 k-points, 1,676 bands, 260 eV screening cutoff): 4.2 min on 16 vCPUs (Intel Xeon).", "r²SCAN single point with band energies (7 atoms, 4×4×4 k-mesh, bands at 4 k-points): 4 s on 4 vCPUs (AMD EPYC).", "r²SCAN+SOC single point with band energies (7 atoms, 4×4×4 k-mesh, with a search for the band edges over many further k-points): 7 s on 16 vCPUs (AMD EPYC).", "Together these used 99 vCPU-minutes."]}}